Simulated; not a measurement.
{"material": "amorphous Ca₀.₈Hf₀.₂O₁.₂ on GaN", "family": "amorphous insulators on GaN and silicon carbide", "design": {"channel": "GaN", "host": "Ca", "guest": "Hf", "share": 0.2, "nitrogen": 0}, "what": "band alignment of amorphous Ca₀.₈Hf₀.₂O₁.₂ on GaN(0001)", "method": "The line-up is the mean of 10 stacks in r²SCAN, and the insulator's edges are the median of 6 vibrating cells in dielectric-dependent PBE0. All were quenched with the learned potential PET-MAD. The channel's edges are HSE06's, with spin–orbit coupling. The code is our DFT code, but for the channel's lattice and spin–orbit shift and the permittivity, which are VASP's. The interfaces are abrupt, with no interlayer. A stack has a gap if r²SCAN gives it over 0.3 eV at its one k-point. The others are averaged in, and the barriers are unsound if they are the majority. The optical permittivity is from r²SCAN in VASP.", "check_against_measurements": {"summary": "Barriers for holes were compared with 18 photoemission values from three groups, mostly of simple oxides on GaN. A change of insulator within one group's values was 0.63 eV off, against 1.03 eV for predicting no change, but among the metal oxides alone it was hardly better than predicting no change. Barriers for electrons failed the same check (1.6 eV off, no better than no change), and oxynitrides, the interface's own dipole and the other properties are unchecked.", "properties": {"barrier for holes": {"bar": "missed, with an error in a change of 0.63 eV, where 0.5 was allowed and predicting no change gives 1.03", "least_change_taken_as_resolved": "0.65 eV"}}, "failed": {"barrier for electrons": "an error in a change of 1.63 eV, against a bar of 0.50 and 1.60 for predicting no change"}}, "known_limit": "Against 12 measured cases on GaN and SiC, ten of this method's conduction edges were within about 0.8 eV, as often high as low. MgO's was about 3 eV too low, and that of an oxide of Al and Ti 1.5 eV too high. So a change in the barrier for electrons between insulators was no better than predicting none.", "caveats": ["By our own rule, a cell is partly crystallised if its cations' strongest Bragg peak is over half a perfect crystal's. Glassy ones have 0.15 to 0.4 of it, and some lie between.", "The hybrid's gaps of these glasses can miss those of real films by about 2 eV either way. Silica's is 9.9 eV against a measured 8.9 (Afanas'ev and Stesmans, 2000), and MgO's barriers on GaN are 2.3 eV for holes and 0.1 for electrons, against a measured 1.2 and 2.8 (Supardan and colleagues, 2019)."], "percent_of_stacks_with_a_gap": 100.0, "channel_gap_ev": 3.154, "values": {"electron_barrier_ev": 1.354, "hole_barrier_ev": 0.716, "insulator_gap_ev": 5.224}, "standard_errors_of_sampling": {"electron_barrier_ev": 0.093, "hole_barrier_ev": 0.105, "insulator_gap_ev": 0.063}, "partly_crystallised_but_counted_with_the_rest": {"stacks": "1 of 10", "cells_of_the_glass": "0 of 6"}, "definitions": "The barrier for holes is the channel's valence edge less the insulator's, and that for electrons is the insulator's conduction edge less the channel's. By our own rule, the glass's valence edge passes over one filled level for every 20 anions, which in oxides usually puts it 0.2 to 0.7 eV under the highest, and with nitrogen can put it further. Its conduction edge passes over up to as many empty levels that are spread over fewer than ten atoms.", "run_times": ["r²SCAN and HSE06 on the channel's crystal in our DFT code (4 atoms): 11 s on 16 vCPUs (Intel Xeon).", "melt, quench and vibrations of the glass with PET-MAD, 6 runs (110 atoms): 959 to 2,317 s each on 4 vCPUs (AMD EPYC, Intel Xeon).", "r²SCAN relaxation of the glass in our DFT code, 6 runs (110 atoms): 158 to 1,323 s each on 16 vCPUs (AMD EPYC, Intel Xeon).", "levels of the glass in our DFT code, once with HSE06 and twice with dielectric-dependent PBE0, 6 runs (110 atoms): 441 to 880 s each on 16 vCPUs (AMD EPYC, Intel Xeon).", "melt and quench of the insulator on the channel with PET-MAD, 10 runs (287 atoms): 629 to 2,311 s each on 16 vCPUs (AMD EPYC, Intel Xeon).", "r²SCAN relaxation of the stack in our DFT code, 10 runs (377 atoms): 457 to 1,131 s each on 16 vCPUs (AMD EPYC, Intel Xeon)."]}